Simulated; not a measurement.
{"material": "amorphous In₇₁Si₂₉ oxide", "nominal_atomic_percent": {"In": 26.84, "O": 62.19, "Si": 10.96}, "how_its_cells_were_made": "The learned potential PET-MAD-S 1.6 cooled 6 melts of about 100 atoms (starting temperature 3400 to 4000 K) at 74 to 89 K/ps, with its pressure corrected to DFT's, to 45% of their starting temperature, and then to 300 K in a few ps. VASP, in r²SCAN+rVV10 without spin, then relaxed each glass's atoms and volume at 0 K. Springs kept the hot anions from pairing. So fast a quench leaves more disorder than a real glass has, and the composition may really crystallise or unmix.", "cell": "Number 5 of 6. One cell's values scatter about the glass's.", "atoms_in_the_cell": {"In": 26, "O": 61, "Si": 11}, "structure": {"method": "A learned potential's quench, last relaxed in r²SCAN+rVV10 by our DFT code.", "cubic_cell_side_angstrom": 10.93, "positions_angstrom": {"In": [[7.29, 5.57, 8.05], [6.52, 5.78, 1.99], [2.46, 0.79, 9.57], [10.16, 5.78, 6.21], [5.47, 8.64, 1.8], [2.93, 6.21, 9.45], [4.6, 3.65, 10.59], [6.43, 7.03, 5.03], [1.4, 0.62, 6.5], [9.77, 7.93, 1.08], [3.37, 9.1, 7.93], [7.86, 3.35, 10.25], [5.96, 0.26, 9.47], [0.3, 8.73, 9.15], [4.11, 1.93, 5.24], [9.81, 4.76, 2.22], [8.24, 8.68, 7.46], [4.13, 0.86, 1.68], [1.66, 3.47, 7.95], [9.48, 0.95, 8.46], [9.76, 1.44, 1.11], [6.77, 2.47, 2.53], [2.94, 9.52, 4.12], [7.04, 2.12, 6.57], [1.35, 1.59, 3.36], [1.58, 3.57, 0.69]], "O": [[4.12, 10.88, 8.65], [9.56, 9.97, 1.58], [8.59, 0.05, 3.85], [7.37, 8.99, 2.5], [0.07, 6.69, 2.21], [7.04, 5.19, 4.14], [1.56, 9.3, 5.85], [2.37, 7.8, 3.25], [10.88, 0.93, 4.91], [5.19, 1.63, 10.92], [7.7, 2.67, 4.44], [3.11, 5.06, 0.19], [5.04, 1.81, 3.34], [6.94, 8.98, 5.55], [0.99, 4.68, 6.21], [5.74, 0.6, 5.88], [5.61, 6.0, 6.74], [5.73, 7.03, 0.41], [0.18, 7.31, 4.74], [4.36, 9.25, 6.06], [10.19, 7.06, 10.08], [2.32, 3.04, 4.58], [8.49, 6.29, 1.55], [6.48, 9.88, 7.8], [9.45, 2.09, 10.15], [2.88, 1.99, 7.09], [3.62, 4.73, 8.06], [2.66, 2.28, 1.83], [9.05, 4.87, 9.15], [0.02, 2.83, 2.23], [5.44, 7.09, 3.23], [7.23, 7.46, 9.06], [10.64, 7.7, 7.18], [0.74, 8.93, 0.32], [0.22, 1.91, 7.74], [8.69, 0.75, 6.43], [1.37, 10.49, 2.56], [8.1, 4.1, 6.52], [5.26, 3.4, 6.32], [9.58, 4.7, 4.41], [9.44, 9.81, 8.73], [6.26, 4.33, 9.42], [2.67, 0.51, 4.74], [3.48, 5.19, 5.47], [2.01, 7.72, 8.53], [7.66, 0.72, 1.6], [2.9, 10.51, 0.36], [0.61, 0.67, 0.23], [4.41, 10.03, 2.75], [4.57, 7.67, 9.1], [8.4, 3.31, 1.43], [10.78, 4.68, 0.29], [1.47, 10.36, 8.32], [1.52, 5.32, 3.68], [2.5, 2.81, 9.86], [0.8, 5.19, 8.89], [8.27, 6.76, 6.5], [9.84, 9.53, 5.63], [7.31, 1.69, 8.64], [6.07, 9.41, 10.62], [5.79, 3.99, 1.38]], "Si": [[8.2, 10.32, 2.41], [2.07, 4.55, 4.97], [1.12, 6.87, 3.4], [1.36, 10.32, 0.95], [5.83, 9.96, 6.28], [10.42, 5.46, 9.82], [0.17, 8.52, 5.86], [8.09, 4.18, 4.86], [9.49, 0.16, 5.15], [5.93, 7.9, 9.96], [4.51, 4.8, 6.69]]}}, "density": {"method": "The volume that VASP's r²SCAN+rVV10 gave after the learned potential's quench.", "known_error": "It was 4% from the measured density (root mean square) in 45 oxide glasses and dense films.", "g_per_cm3": 5.43}, "thermal_conductivity": {"method": "Calculated by the harmonic theory of Allen and Feldman, in r²SCAN+rVV10 without spin, by our plane-wave PAW DFT code. That relaxed the cell's atoms again at its volume, to 0.003 eV/Å, and found its force constants by perturbation theory, at 500 eV and Γ. They were interpolated to 4×4×4 wavevectors, with the long-ranged forces of the Born charges. A mode's diffusivity sums its couplings to the others by the heat flux, and we gave that sum's delta function a Gaussian's standard deviation of 1.2 meV, which is four spacings of the lower half of the modes. The modes have Bose–Einstein statistics, and the structure is frozen at every temperature. Anharmonicity, the long free paths of sound waves, any electrons' heat and a film's interfaces are left out.", "known_error": "It usually reads low, and it failed its check on films. For about 55 bulk oxide glasses at room temperature, it gave a median 0.8 of the measured value, and 0.65 to 1.1 for eight in ten. About a quarter of those were measured as diffusivities, which we multiplied by our own heat capacities. For 19 oxide and nitride films the median was 0.8 too, but that range was 0.5 to 1.6, and it predicted the changes between one laboratory's films no better than assuming none. In–Zn and In–Ga–Zn oxides read 0.45 to 0.75, and no oxide of Hf or Zr could be checked. Other temperatures are nearly unchecked, and the cold values can be much lower still, as Si₃N₄'s was at 100 K.", "at_300_k_w_per_m_k": 0.613, "along_x_y_and_z_at_300_k_w_per_m_k": [0.601, 0.651, 0.587], "by_temperature_w_per_m_k": {"100 K": 0.365, "150 K": 0.466, "200 K": 0.534, "250 K": 0.58, "300 K": 0.613, "400 K": 0.654, "500 K": 0.677, "600 K": 0.691}}, "dielectric_response": {"method": "Perturbation theory in r²SCAN+rVV10 by our DFT code, on a shifted 2×2×2 mesh, with the ions' part from the harmonic modes at Γ. One soft mode can dominate that part in a cell.", "known_error": "These weren't themselves checked against measurements. In 356 oxide cells both constants were a median 2% above those of a method in VASP, whose static constant erred by about 25% against measured oxides. That one was 1.6 to 1.8 times too high for five of nine films with much La or Zr, and only 0.4 to 0.6 of the four highest measured constants, those of Nb₂O₅, SrTa₂O₆, LaLuO₃ and a bismuth borate.", "electronic_dielectric_constant": 3.59, "static_dielectric_constant": 11.3, "mean_born_charges_e": {"In": 3.22, "O": -1.95, "Si": 3.22}}, "run_times": ["r²SCAN+rVV10 relaxation, perturbation theory with a field and Allen–Feldman sums in our DFT code (98 atoms): 530 s on 16 vCPUs (AMD EPYC)."]}